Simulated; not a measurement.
{"material": "monolayer PbI₂ on NbSe₂", "family": "contacts to monolayer semiconductors", "design": {"channel": "PbI2", "contact": "NbSe2", "face": null}, "system": "monolayer PbI₂ on NbSe₂", "channel": "PbI₂", "contact": "NbSe₂", "contact_structure": "2H", "contact_face": "(0001)", "method": "One unstrained sheet on a slab of the contact, relaxed in r²SCAN+rVV10 by our DFT code, with 0.1 eV of Gaussian smearing, from a structure that the learned potential PET-MAD had chosen and relaxed. The Fermi level and the electrostatic potential are from r²SCAN+rVV10 single points in our DFT code. The work of separation is from r²SCAN+rVV10 single points on the whole and its two parts, in our DFT code. The free sheet's HSE06 band edges, from our DFT code, with spin–orbit shifts from HSE06 runs with and without the coupling in our DFT code, are placed by the electrostatic potential at the sheet's innermost atoms. The values are the cells' weighted mean. The check against measurements used spin–orbit shifts from r²SCAN+rVV10 in VASP, and wasn't repeated with the shifts that are used here.", "check_against_measurements": {"summary": "Against published spectra of 18 monolayers on clean conductors (such as those of Bruix et al.), hole barriers were 0.20 eV off (root mean square, and 0.64 at worst), and the change from one channel to another 0.13 eV off, while three monolayer transistors' electron barriers (Xing et al. and Liu et al.) were 0.16 to 0.63 eV under the calculated ones. The change from one contact to another is much less sure: in those spectra it was 0.23 eV off, no better than predicting no change (0.20), and in devices, mostly of thicker flakes that were calculated as one sheet, it was 0.34 eV off against 0.42, a gain that rests on one laboratory's series, with only 5 of 14 large calculated changes measured at half their size or more. One more measured contact gave no result, as its relaxation didn't settle. A later comparison, with one spectrum each of MoSSe, WSSe, PtTe₂, phosphorene, arsenene and PbI₂ (such as that of Sakano et al.), was worse: their hole barriers were 0.38 eV off (0.73 for phosphorene), and a change of channel 0.41 eV, against 0.73 for predicting none. Beyond those, only the dichalcogenides of Mo and W, PtSe₂, InSe and GaSe were compared. The other properties, the metallic compounds and most of the other contacts weren't.", "properties": {"electron barrier": {"bar": "missed, with an error of 0.23 eV in a change of contact in spectra, against 0.20 for predicting no change, though it met the bar in devices and, over all the spectra, for a change of channel", "least_change_taken_as_resolved": "0.45 eV"}, "hole barrier": {"bar": "missed, with an error of 0.23 eV in a change of contact in spectra, against 0.20 for predicting no change, though it met the bar in devices and, over all the spectra, for a change of channel", "least_change_taken_as_resolved": "0.45 eV"}}, "failed": {"a barrier's change between two contacts, against spectra": "an error in a change of 0.23 eV, against a bar of 0.40 and 0.20 for predicting no change, though it beat that against devices"}}, "limits": "This is an ideal, clean and static contact to an undoped sheet, unlike a metal that is evaporated straight onto one. The free sheet's edges are moved rigidly, which leaves out the contact's screening of the gap and the mixing of their states. Barriers read from transistors can be far lower. Only pure Fe, Co and Ni have spin, and no charge density wave is looked for, though a contact's free top layer can relax into one. The sheet can shift one thin slab's work function by up to about 0.3 eV.", "definitions": "The electron barrier is the sheet's conduction edge less the Fermi level, and the hole barrier the Fermi level less its valence edge. The spacing is between the two facing planes of atoms. The work of separation parts the two without letting either relax.", "free_sheet": {"structure": "1T", "lattice_A": [4.556, 4.556], "ionisation_energy_eV": 6.732, "electron_affinity_eV": 4.278}, "values": {"electron_barrier_eV": 1.363, "hole_barrier_eV": 1.091, "work_function_of_slab_underside_eV": 5.799, "vacuum_level_change_on_adding_sheet_eV": -0.163, "rigid_work_of_separation_J_per_m2": 0.205, "spacing_between_outer_planes_A": 3.536}, "cells": [{"contact_thickness": "2 layers", "contact_strains": [0.0039, 0.0039], "area_A2": 125.82, "weight": 1, "values": {"electron_barrier_eV": 1.363, "hole_barrier_eV": 1.091, "work_function_of_slab_underside_eV": 5.799, "vacuum_level_change_on_adding_sheet_eV": -0.163, "rigid_work_of_separation_J_per_m2": 0.205, "spacing_between_outer_planes_A": 3.536}, "largest_force_eV_per_A": 0.033, "structure_from_learned_potential": {"cell_A": [[-2.278, 11.836, 0.0], [-9.111, -7.891, 0.0], [0.0, 0.0, 30.944]], "symbols": ["I", "Pb", "I", "I", "Pb", "I", "I", "Pb", "I", "I", "Pb", "I", "I", "Pb", "I", "I", "Pb", "I", "I", "Pb", "I", "Se", "Se", "Se", "Se", "Se", "Se", "Se", "Se", "Se", "Se", "Se", "Se", "Nb", "Nb", "Nb", "Nb", "Nb", "Nb", "Nb", "Nb", "Nb", "Nb", "Nb", "Nb", "Se", "Se", "Se", "Se", "Se", "Se", "Se", "Se", "Se", "Se", "Se", "Se", "Se", "Se", "Se", "Se", "Se", "Se", "Se", "Se", "Se", "Se", "Se", "Se", "Nb", "Nb", "Nb", "Nb", "Nb", "Nb", "Nb", "Nb", "Nb", "Nb", "Nb", "Nb", "Se", "Se", "Se", "Se", "Se", "Se", "Se", "Se", "Se", "Se", "Se", "Se"], "positions_A": [[-10.749, 1.451, 23.944], [-10.754, 4.083, 22.031], [-8.465, 2.786, 20.146], [-13.015, 5.42, 23.94], [-13.042, 8.044, 22.042], [-10.779, 6.701, 20.182], [-8.479, 5.403, 23.935], [-8.467, 8.029, 22.042], [-6.182, 6.701, 20.152], [-10.747, 9.353, 23.926], [-10.746, 11.998, 22.04], [-8.438, 10.674, 20.182], [-3.924, 5.417, 23.939], [-3.92, 8.044, 22.03], [-1.648, 6.758, 20.167], [-6.206, 9.358, 23.937], [-6.183, 11.989, 22.034], [-3.916, 10.662, 20.137], [-8.462, 13.293, 23.938], [-8.472, 15.927, 22.036], [-6.203, 14.621, 20.147], [0.005, 0.008, 16.698], [-1.131, 5.901, 16.629], [-2.264, 2.637, 16.672], [-3.435, -0.651, 16.69], [-4.58, -3.926, 16.657], [-3.426, 8.541, 16.7], [-4.556, 5.261, 16.694], [-5.709, 1.966, 16.69], [-6.86, -1.322, 16.616], [-7.966, -4.583, 16.616], [-7.978, 4.616, 16.685], [-9.119, 1.292, 16.671], [-1.9, 0.646, 15.028], [-3.053, 6.58, 15.013], [-4.185, 3.282, 15.03], [-5.312, 0.009, 15.004], [-6.445, -3.285, 14.953], [-5.308, 9.213, 15.021], [-6.448, 5.918, 15.022], [-7.602, 2.636, 15.026], [-8.752, -0.648, 14.965], [-0.771, 3.93, 14.966], [-9.874, 5.245, 15.004], [-1.913, 9.866, 15.031], [-0.014, -0.009, 13.362], [-1.165, 5.915, 13.333], [-2.304, 2.607, 13.354], [-3.419, -0.66, 13.359], [-4.535, -3.952, 13.345], [-3.421, 8.55, 13.362], [-4.562, 5.25, 13.364], [-5.708, 1.98, 13.363], [-6.837, -1.301, 13.328], [-7.977, -4.622, 13.328], [-7.972, 4.602, 13.361], [-9.13, 1.338, 13.353], [-1.519, -1.315, 10.316], [-2.658, 4.603, 10.316], [-3.796, 1.315, 10.316], [-4.935, -1.973, 10.316], [-6.074, -5.26, 10.316], [-4.935, 7.233, 10.316], [-6.074, 3.945, 10.316], [-7.213, 0.658, 10.316], [-8.352, -2.63, 10.316], [-9.491, -5.918, 10.316], [-9.491, 3.288, 10.316], [-10.63, 0.0, 10.316], [-1.898, 0.658, 8.666], [-3.037, 6.576, 8.666], [-4.176, 3.288, 8.666], [-5.315, 0.0, 8.666], [-6.454, -3.288, 8.666], [-5.315, 9.206, 8.666], [-6.454, 5.918, 8.666], [-7.593, 2.63, 8.666], [-8.732, -0.658, 8.666], [-0.759, 3.945, 8.666], [-9.871, 5.26, 8.666], [-1.898, 9.863, 8.666], [-1.519, -1.315, 7.0], [-2.658, 4.603, 7.0], [-3.796, 1.315, 7.0], [-4.935, -1.973, 7.0], [-6.074, -5.26, 7.0], [-4.935, 7.233, 7.0], [-6.074, 3.945, 7.0], [-7.213, 0.658, 7.0], [-8.352, -2.63, 7.0], [-9.491, -5.918, 7.0], [-9.491, 3.288, 7.0], [-10.63, 0.0, 7.0]]}, "structure_after_dft": {"cell_A": [[-2.278, 11.836, 0.0], [-9.111, -7.891, 0.0], [0.0, 0.0, 30.944]], "symbols": ["I", "Pb", "I", "I", "Pb", "I", "I", "Pb", "I", "I", "Pb", "I", "I", "Pb", "I", "I", "Pb", "I", "I", "Pb", "I", "Se", "Se", "Se", "Se", "Se", "Se", "Se", "Se", "Se", "Se", "Se", "Se", "Nb", "Nb", "Nb", "Nb", "Nb", "Nb", "Nb", "Nb", "Nb", "Nb", "Nb", "Nb", "Se", "Se", "Se", "Se", "Se", "Se", "Se", "Se", "Se", "Se", "Se", "Se", "Se", "Se", "Se", "Se", "Se", "Se", "Se", "Se", "Se", "Se", "Se", "Se", "Nb", "Nb", "Nb", "Nb", "Nb", "Nb", "Nb", "Nb", "Nb", "Nb", "Nb", "Nb", "Se", "Se", "Se", "Se", "Se", "Se", "Se", "Se", "Se", "Se", "Se", "Se"], "positions_A": [[-10.747, 1.443, 23.965], [-10.756, 4.079, 22.08], [-8.465, 2.797, 20.178], [-13.011, 5.432, 23.969], [-13.045, 8.052, 22.075], [-10.783, 6.697, 20.214], [-8.481, 5.407, 23.966], [-8.467, 8.025, 22.076], [-6.184, 6.692, 20.186], [-10.746, 9.357, 23.941], [-10.747, 11.998, 22.065], [-8.429, 10.676, 20.215], [-3.922, 5.42, 23.968], [-3.92, 8.043, 22.068], [-1.654, 6.756, 20.185], [-6.209, 9.355, 23.961], [-6.177, 11.992, 22.084], [-3.916, 10.668, 20.169], [-8.47, 13.286, 23.966], [-8.474, 15.924, 22.083], [-6.21, 14.622, 20.185], [0.009, -0.009, 16.689], [-1.128, 5.904, 16.568], [-2.275, 2.638, 16.681], [-3.43, -0.652, 16.612], [-4.584, -3.926, 16.667], [-3.408, 8.552, 16.691], [-4.548, 5.245, 16.694], [-5.694, 1.975, 16.689], [-6.848, -1.337, 16.63], [-7.951, -4.579, 16.631], [-7.972, 4.61, 16.614], [-9.128, 1.3, 16.68], [-1.84, 0.707, 15.005], [-3.115, 6.602, 14.998], [-4.174, 3.278, 15.014], [-5.391, 0.029, 14.99], [-6.445, -3.283, 14.948], [-5.299, 9.129, 15.004], [-6.387, 5.975, 15.01], [-7.589, 2.552, 15.007], [-8.682, -0.598, 14.963], [-0.747, 3.856, 14.966], [-9.946, 5.279, 14.992], [-1.898, 9.862, 15.008], [-0.004, -0.02, 13.334], [-1.149, 5.915, 13.376], [-2.307, 2.621, 13.324], [-3.416, -0.659, 13.403], [-4.548, -3.946, 13.315], [-3.404, 8.56, 13.335], [-4.553, 5.237, 13.341], [-5.69, 1.992, 13.336], [-6.83, -1.318, 13.297], [-7.96, -4.606, 13.3], [-7.964, 4.605, 13.409], [-9.133, 1.338, 13.319], [-1.519, -1.315, 10.312], [-2.658, 4.603, 10.312], [-3.796, 1.315, 10.312], [-4.935, -1.973, 10.312], [-6.074, -5.26, 10.312], [-4.935, 7.233, 10.312], [-6.074, 3.945, 10.312], [-7.213, 0.658, 10.312], [-8.352, -2.63, 10.312], [-9.491, -5.918, 10.312], [-9.491, 3.288, 10.312], [-10.63, 0.0, 10.312], [-1.898, 0.658, 8.662], [-3.037, 6.576, 8.662], [-4.176, 3.288, 8.662], [-5.315, 0.0, 8.662], [-6.454, -3.288, 8.662], [-5.315, 9.206, 8.662], [-6.454, 5.918, 8.662], [-7.593, 2.63, 8.662], [-8.732, -0.658, 8.662], [-0.759, 3.945, 8.662], [-9.871, 5.26, 8.662], [-1.898, 9.863, 8.662], [-1.519, -1.315, 6.993], [-2.658, 4.603, 6.993], [-3.796, 1.315, 6.993], [-4.935, -1.973, 6.993], [-6.074, -5.26, 6.993], [-4.935, 7.233, 6.993], [-6.074, 3.945, 6.993], [-7.213, 0.658, 6.993], [-8.352, -2.63, 6.993], [-9.491, -5.918, 6.993], [-9.491, 3.288, 6.993], [-10.63, 0.0, 6.993]]}}], "notes_on_the_results": {"notes": ["the contact's top layer has distorted, by up to 0.09 Å, as in a charge density wave that fits this cell or by the sheet's pull, while the slab's bottom was held flat, so the barriers and the step in the vacuum level include any change that this makes in the contact"]}, "run_times": ["starting structure from the learned potential PET-MAD (93 atoms): 27 s on 16 vCPUs (AMD EPYC).", "r²SCAN+rVV10 relaxation in our DFT code, 2 runs (93 atoms): 3,051 to 5,492 s each on 16 vCPUs (Intel Xeon).", "r²SCAN+rVV10 single point in our DFT code (93 atoms): 126 s on 60 vCPUs (AMD EPYC).", "r²SCAN+rVV10 single points on the whole and its two parts in our DFT code (93 atoms): 186 s on 16 vCPUs (AMD EPYC).", "HSE06 run on the free sheet of PbI₂ for its spin–orbit shifts, without the coupling, started from r²SCAN, in our DFT code (3 atoms): 760 s on 16 vCPUs (Intel Xeon).", "HSE06 run on the free sheet of PbI₂ for its spin–orbit shifts, with the coupling, started from r²SCAN, in our DFT code (3 atoms): 3,174 s on 16 vCPUs (Intel Xeon)."]}